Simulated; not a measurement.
{"formula": "CdS", "space_group": "P6_3mc", "property": "orbital make-up of the electronic states", "method": {"name": "r²SCAN+rVV10, with Löwdin's projections of the states", "program": "our DFT code", "known_error": "In our tests on 61 crystals, our DFT code and VASP agreed within 0.05 eV on a centre and 1 point on a share nine times in ten, but another choice of orbitals often changes a share by 10 to 60% of itself, and typically moves a centre by 0.1 eV, or by 0.3 for an early metal's d and 0.7 for a metal's p."}, "notes": ["Our DFT code projects the states on free atoms' orbitals, made orthogonal by Löwdin's method, and our own script averages over energy, so counts and shares are approximate.", "A shell's centre is the mean energy of the middle 80% of its filled states, over all its element's atoms, and its marks are the means around their 10% and 90% points. Its count includes its share of the bonds, so a formally empty shell has one too.", "In our tests against measurement (in arXiv:1505.05245 and arXiv:2007.11150), r²SCAN put the d states of Zn and Cd 1.6 to 3.2 eV too high.", "Energies are from the valence-band top, and states are counted down to −17 eV. A shell may have gaps between its marks, so its centre is a mean and needn't be a level. Weight in a distant band can pull a mark far out, and the centre too.", "The shares of the highest filled and the lowest empty state are means over any states that are degenerate with them. Those within 0.3 eV can differ, since a flatter band nearby can outweigh that state.", "The remaining notes are on the crystal's structure and ground state.", "A crystal with this formula and space group has been made, but this one began from another, predicted structure, and needn't have the same arrangement of atoms.", "The gap in r²SCAN+rVV10 is typically 20 to 30% too narrow, by our tests."], "caution": "Some of these results are doubtful; see the notes after them.", "values": {"filled_shells": {"Cd 4d": {"electrons_per_atom": 10.0, "centre_eV": -7.55, "lower_mark_eV": -7.8, "upper_mark_eV": -6.9}, "S 3p": {"electrons_per_atom": 5.2, "centre_eV": -2.02, "lower_mark_eV": -4.9, "upper_mark_eV": -0.7}}, "shares_within_0.3_eV_of_the_valence_band_top_percent": {"S 3p": 91, "Cd 4d": 8, "the rest": 2}, "shares_within_0.3_eV_of_the_conduction_band_bottom_percent": {"S 3p": 8, "the rest": 91}, "shares_of_the_highest_filled_state_percent": {"S 3p": 91, "Cd 4d": 8, "the rest": 1}, "shares_of_the_lowest_empty_state_percent": {"the rest": 100}}, "structure": {"cell": {"a": 4.139, "c": 20.245}, "sites": [["Cd", "2a", 0, 0, 0], ["Cd", "2b", "1/3", "2/3", 0.1665], ["Cd", "2b", "1/3", "2/3", 0.8332], ["S", "2a", 0, 0, 0.1252], ["S", "2b", "1/3", "2/3", 0.2917], ["S", "2b", "1/3", "2/3", 0.9584]], "relaxed_in": "r²SCAN+rVV10", "starting_structure": "a calculated one from the Alexandria database"}, "ground_state": {"method": "r²SCAN+rVV10", "program": "our DFT code", "energy_above_hull_meV_per_atom": 0, "magnetic_order": "none"}, "notes_on_the_results": {"notes": ["The rest of the states lies in shells that aren't named, such as most elements' outer s, or in no orbital, as between the atoms. At the conduction-band bottom it is so large that the named shells are a poor description. Most metals' empty p shells aren't projected on, so their neighbours' counts and shares take in part of that weight."]}, "run_times": {"this_property": ["Our DFT code, r²SCAN+rVV10 single point with density of states (12 atoms, 147 k-points, 768-point k-mesh for the density of states): 16 s on 16 vCPUs (AMD EPYC)."]}}